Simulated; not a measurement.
{"formula": "SrSc2S4", "space_group": "Pnma", "property": "point defect", "of": {"defect": "Sr vacancy"}, "method": {"name": "r²SCAN supercell at one k-point, searched from several starting structures in PBEsol, corrected for its size, and set against HSE06's band edges", "program": "VASP 6.6.1, with our DFT code for the band edges and the permittivity, and pydefect 0.10.1 for the correction", "known_error": "This sort of defect wasn't checked systematically, but donors' levels deeper than 0.1 eV were 0.4 eV from measured ones on average, and anion vacancies' 0.6 eV; formation energies were 0.5 eV off for Schottky and Frenkel pairs, nearly all in halides, and a like calculation of neutral oxygen vacancies was 0.8 eV off."}, "notes": ["Charges from +2 to −2 were calculated, in a supercell of 84 atoms whose images lie 11.4 Å apart. There, at one mean-value k-point, away from Γ, VASP relaxed 35 defect structures with PBEsol, and then, with r²SCAN, the best at each charge that the defect held. A relaxation stops, often at its first step in the second functional, once it is predicted to gain under 4 meV more in the first or 8 meV in the second, and that gain is counted. One that runs out of steps may have up to 50 meV left. The size correction (after Kumagai and Oba) uses a static permittivity of 15.1 to 18.8 by axis.", "The remaining notes are on the crystal's structure and ground state.", "The gap in r²SCAN is typically 20 to 30% too narrow, by our tests."], "caution": "Some of these results are doubtful; see the notes after them.", "values": {"host_band_gap_eV": 2.33, "stable_charges": [2, 0, -2], "transition_levels": [{"charges": "+2/0", "above_valence_band_eV": 0.18, "below_conduction_band_eV": 2.15}, {"charges": "0/-2", "above_valence_band_eV": 0.51, "below_conduction_band_eV": 1.82}], "formation_energy_with_fermi_level_at_valence_band_top_eV": {"+2": 1.38, "+1": 2.26, "0": 1.75, "-2": 2.78}, "formation_energy_with_fermi_level_in_mid_gap_eV": 0.44, "growth_for_these_energies": {"favours_the_defect": "most", "chemical_potentials_from_elements_at_0_K_eV": {"Sr": -5.2}, "in_equilibrium_with": ["elemental S", "solid Sc₂S₃ from the Materials Project"]}, "opposite_growth": {"chemical_potentials_from_elements_at_0_K_eV": {"Sr": -2.39}, "in_equilibrium_with": ["solid SrS from the Materials Project", "solid Sc₅S₆ from Alexandria"], "adds_to_formation_energy_eV": 2.81}}, "structure": {"cell": {"a": 11.692, "b": 3.793, "c": 13.707}, "sites": [["Sr", "4c", 0.2392, 0.25, 0.1661], ["Sc", "4c", 0.0598, 0.25, 0.3903], ["Sc", "4c", 0.0811, 0.25, 0.9014], ["S", "4c", 0.0863, 0.25, 0.5747], ["S", "4c", 0.2964, 0.25, 0.8398], ["S", "4c", 0.3777, 0.25, 0.5269], ["S", "4c", 0.4721, 0.25, 0.2844]], "relaxed_in": "r²SCAN", "starting_structure": "a measured one from the Crystallography Open Database"}, "ground_state": {"method": "r²SCAN", "program": "our DFT code", "energy_above_hull_meV_per_atom": 0, "magnetic_order": "none"}, "notes_on_the_results": {"notes": ["Aligned by the mean electrostatic potential, HSE06's valence-band top lies 0.34 eV below r²SCAN's, and its conduction-band bottom 0.26 eV above r²SCAN's, whose gap is 1.73 eV with the supercell's settings. Unless it is said below, a deep level stays put while those edges move, so its depth changes by that edge's shift.", "The level (+2/0) takes more than one electron at once (negative U), and there the charge +1 lies 0.70 eV higher. The level (0/−2) takes more than one electron at once (negative U), and there the charge −1 lies 0.22 eV higher with its hole self-trapped (and its self-interaction taken out).", "At a charge of −2, its 8 nearest S (at first 3.02 to 3.19 Å away) move about 0.05 Å outwards. At a charge of 0, one S atom nearby moves 1.2 Å towards the site, and then has 1 S at 2.09 Å. At a charge of +2, one S atom nearby moves 2.6 Å, into the empty site, and then has 2 S at 2.11 Å.", "The following capture's numbers are only for information, and aren't settled, since one of its two states is never stable. At a charge of −1 the defect can capture an electron from the conduction-band bottom, which frees 2.04 eV. The atoms then move, by 1.9 amu^½ Å in mass-weighted distance, and give 0.39 eV to phonons, so the emission peaks at 1.65 eV. Of that relaxation, 0.14 eV is the correction for the cell's size, mostly for the ions' polarisation beyond it. The motion and its forces are only those within the cell. By the forces that set off that motion, the phonons' mean energy is 33 meV, and so the Huang–Rhys factor is 12. That makes the band 0.27 eV wide at half its height in the cold, and 0.35 eV at 300 K. The two states' parabolas cross 1.8 eV up, which is the classical barrier to capture without light. Any error in HSE06's gap passes into these energies. This capture is at the level (−1/−2), 0.30 eV above the valence-band top and 2.04 eV below the conduction-band bottom. That isn't among the levels above, since the state at a charge of −1 misses being stable by 0.22 eV where it comes nearest. In that state the hole traps itself. It is shared by two S, which close from 3.51 to 3.35 Å and hold 30% and 16% of its orbital.", "At a charge of 0 or above, the vacancy's holes can bond the anions around it in many ways. So further starting structures brought those anions together, or moved one towards the empty site. The most promising new structures, if any, were also relaxed in r²SCAN, and count where it finds them clearly lower. A still lower one isn't ruled out. That near the valence-band top, and at so high a charge, (+2/0) may not lie in the gap at all, given the error of the correction for the cell's size.", "With the Fermi level at the valence-band top, the formation energy is 2.48 eV at a charge of −1. By these runs that charge is never stable.", "With the Fermi level less than 0.94 eV below the conduction-band bottom its energy is below zero, so it would form until it had pushed the Fermi level back.", "The level (+2/0) lies inside r²SCAN's own valence band, and would leave the gap if it moved with that edge to HSE06's. Only the nearest neighbours are listed, so longer bonds may be left out."]}, "run_times": {"this_property": ["Our DFT code, r²SCAN single point (28 atoms, 20 k-points): 49 s on 4 vCPUs (Intel Xeon Platinum 8259CL).", "Our DFT code, HSE06 single point with band energies (28 atoms, 24 k-points, bands at 2 k-points): 4.1 min on 32 vCPUs (AMD EPYC).", "Our DFT code, r²SCAN single point with band energies (28 atoms, 48 k-points, bands at 4 k-points): 11 s on 16 vCPUs (AMD EPYC).", "Our DFT code, r²SCAN DFPT Γ-point phonons, permittivity and Born charges with their ground state (28 atoms, 24 k-points, further k-points of its own for the field's response): 2.6 min on 16 vCPUs (AMD EPYC).", "pydefect, finite-size charge corrections, 31 runs: 2 to 7 s each on 4 vCPUs (AMD EPYC), summing to 87 s.", "Its runs, timed or not, include those on the perfect crystal, and any on an element, but not those behind its hull of competing phases."]}}